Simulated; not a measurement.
{"formula": "V4GaGeN2", "space_group": "P-6m2", "property": "Bader charges", "method": {"name": "r²SCAN, with Bader's analysis of the density", "program": "our DFT code", "known_error": "In our tests on over 100 crystals, our DFT code's and VASP's mean charges of an element differed by 0.01 e in the median, and by about 0.3 e at most, in perchlorates, where our DFT code's match a calculation with all the electrons."}, "notes": ["Sites are numbered by element in the order of the structure's list, and are given only where an element's atoms differ by 0.05 e or more.", "A Bader charge is not an oxidation state: in a salt it's usually smaller, and in an alloy it also counts how the atoms share the space.", "Our own script averages the atoms' charges, and gives any maximum of the density on a bond between two like atoms of a non-metal or metalloid to those atoms.", "Electrons between the atoms, as in an electride, count as an atom's unless the density has a maximum there.", "The remaining notes are on the crystal's structure and ground state.", "r²SCAN can give a metal moments that are too large, or that the real one lacks, and can choose the wrong order."], "values": {"mean_charges_e": {"V": 1.25, "Ga": -0.7, "Ge": -0.81, "N": -1.75}, "charges_of_unlike_sites_e": {"V1": 1.28, "V2": 1.23}, "mean_basin_volumes_Å3": {"V": 9.4, "Ga": 18.5, "Ge": 18.6, "N": 9.9}}, "structure": {"cell": {"a": 2.967, "c": 12.403}, "sites": [["V", "2g", 0, 0, 0.3371], ["V", "2h", "1/3", "2/3", 0.1684], ["Ga", "1a", 0, 0, 0], ["Ge", "1d", "1/3", "2/3", 0.5], ["N", "2i", "2/3", "1/3", 0.2525]], "relaxed_in": "r²SCAN", "starting_structure": "a calculated one from the Open Quantum Materials Database"}, "ground_state": {"method": "r²SCAN", "program": "our DFT code", "energy_above_hull_meV_per_atom": 45, "magnetic_order": "ferrimagnetic"}, "run_times": {"this_property": ["Our DFT code, r²SCAN single point with Bader charges (8 atoms, 1,156 k-points, spin-polarised): 1.8 min on 4 vCPUs (AMD EPYC)."]}}